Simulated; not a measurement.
{"formula": "In3SbTe2", "space_group": "P-3m1", "property": "Mössbauer parameters", "of": {"nucleus": "121Sb"}, "method": {"name": "r²SCAN+rVV10", "program": "dft", "known_error": "In our tests its isomer shifts missed 16 measured ones by 0.5 mm/s on average, and its quadrupole couplings missed 83 measured ones of various elements, three of them Sb's, by 10% in the median."}, "notes": ["The parameters are for atoms at rest. Velocities are for the γ ray of 37.13 keV. The coupling is eQVzz, for the ground level's tabulated quadrupole moment Q of −543 mb (Stone, IAEA, INDC(NDS)-0833, 2021).", "The isomer shift is against InSb, from the density at the nucleus by a straight line that is fitted to the measured shifts of 16 sites. In our tests that line put InSb itself at +0.47 mm/s, and not at zero. How well it ranks similar crystals hasn't been tested.", "Spin–orbit coupling is left out, which can move the gradients at and beside In, Sb and Te. In our tests it moved some heavy elements' by next to nothing, and Bi's in Bi₂Se₃ by over half."], "caution": "Some of these results are doubtful; see the notes after them.", "values": {"sites": {"Sb": {"isomer_shift_mm_per_s": -0.61, "quadrupole_coupling_mm_per_s": -0.36}}}, "structure": {"cell": {"a": 4.343, "c": 10.575}, "sites": [["In", "1a", 0, 0, 0], ["In", "2d", "1/3", "2/3", 0.3453], ["Sb", "1b", 0, 0, 0.5], ["Te", "2d", "1/3", "2/3", 0.8313]], "relaxed_in": "r²SCAN+rVV10", "starting_structure": "a calculated one from the Alexandria database"}, "ground_state": {"method": "r²SCAN+rVV10", "program": "dft", "energy_above_hull_meV_per_atom": 53, "magnetic_order": "none"}, "notes_on_the_results": {"notes": ["At Sb, a coarser mesh of k-points changes the quadrupole coupling by 0.11 mm/s.", "So its gradient, in 10²¹ V/m², isn't given as a value: Vzz = +0.83 along c and η = 0.", "By Löwdin's projections, Sb's valence shell holds 1.53 s and 3.48 p electrons, of which the p orbital along the axis of Vzz holds 1.16 electrons, and the two across it 1.16 each on average. These counts move charge from anions to cations, so they compare only between sites with like neighbours, and to about 0.03 electron. In our tests an imbalance of under 0.2 electron followed the gradient poorly. In a few test crystals an s electron was worth about −19 mm/s of shift, and a p electron +1.", "The remaining notes are on the crystal's structure and ground state.", "Another structure of this formula, one from the Materials Project in space group Immm, lies 9 meV per atom below the crystal."]}, "run_times": {"this_property": ["r²SCAN+rVV10 single point with electric field gradients, 2 runs (6 atoms): 7 s (1,125 k-points) and 13 s (2,888 k-points) on 16 vCPUs (AMD EPYC).", "r²SCAN+rVV10 single point (6 atoms, 576 k-points): 18 s on 4 vCPUs (AMD EPYC).", "Together these used 6.5 vCPU-minutes."]}}